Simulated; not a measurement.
{"formula": "Ti2MnFeIr2Al2", "space_group": "P-4m2", "property": "magnetic moments under pressure", "method": {"name": "r²SCAN, from cells of slightly less and more volume with the shape and atoms relaxed, at 0 K", "program": "dft", "known_error": "In our tests of r²SCAN on three strongly magnetic metals, the net moment's fall with pressure was within 12% of the measured one in two of them, but three times too small in YFe₂, and in 29 crystals whose d ln m/d ln V was 1 or more, another meta-GGA found no magnetic order in half, and typically differed by a factor of two in the rest."}, "notes": ["The values leave out spin–orbit coupling.", "The remaining notes are on the crystal's structure and ground state.", "r²SCAN puts the magnetic metals Cr, Fe and Co too low in energy beside many of their compounds, so one that has been made can seem unstable, most of all where that element is among its competing phases.", "r²SCAN can give a metal moments that are too large, or that the real one lacks, and can choose the wrong order."], "structure": {"cell": {"a": 4.242, "c": 6.193}, "sites": [["Ti", "2g", 0, 0.5, 0.2629], ["Mn", "1a", 0, 0, 0], ["Fe", "1c", 0.5, 0.5, 0.5], ["Ir", "1b", 0.5, 0.5, 0], ["Ir", "1d", 0, 0, 0.5], ["Al", "2g", 0, 0.5, 0.7423]], "relaxed_in": "r²SCAN", "starting_structure": "a calculated one from the Open Quantum Materials Database"}, "values": {"log_moment_slope_with_log_volume": 2.31, "hydrostatic_bulk_modulus_GPa": 163}, "ground_state": {"method": "r²SCAN", "program": "dft", "energy_above_hull_meV_per_atom": 18, "magnetic_order": "ferrimagnetic"}, "notes_on_the_results": {"notes": ["With 2% less and more volume (steps of 0.02 in ln V), and the shape and atoms relaxed, in the same magnetic order, the pressure changes by +3.36 and −3.14 GPa, which is a bulk modulus of 163 GPa. Each 1% of volume changes a by 0.37% and c by 0.27%.", "The integral of the spin density's size, which is 0.81 μB per atom, changes by −4.70% when squeezed and by +4.52% when stretched, so d ln m/d ln V is 2.31. The net moment changes by −0.073 and +0.033 μB per formula unit."]}, "run_times": {"this_property": ["r²SCAN relaxation in a fixed cell, 7 runs (8 atoms, 810 k-points, spin-polarised): from 21 s (2 steps) to 33 s (3 steps) on 16 vCPUs, summing to 2.9 min."]}}